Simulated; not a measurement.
{"formula": "Ba8NiAgAu2", "space_group": "P2/m", "property": "plasma frequency and Fermi velocity", "method": {"name": "r²SCAN", "program": "The DFT code and BoltzTraP2 26.3.1", "known_error": "In our tests on 28 metals, its plasma frequencies missed the measured ones by 13% in the median and were mostly too high, most of all in the magnets Fe and FeSn, at 1.7 and 2.6 times the measured."}, "notes": ["BoltzTraP2 interpolated the bands from 792 irreducible k-points. The sums over the Fermi surface are at 300 K, without spin–orbit coupling. The plasma frequency is Drude's, unscreened. All electrons are taken to have one mean free path λ, which isn't calculated. Correlations that make electrons heavier are left out."], "values": {"plasma_frequency_eV": 2.04, "rms_fermi_velocity_1e5_m_per_s": 3.07, "resistivity_times_mean_free_path_1e-16_ohm_m2": 39.9, "lowest_plasma_frequency_eV": 1.8, "highest_plasma_frequency_eV": 2.2, "resistivity_times_mean_free_path_along_best_axis_1e-16_ohm_m2": 33.6, "resistivity_times_mean_free_path_along_worst_axis_1e-16_ohm_m2": 52.8}, "structure": {"cell": {"a": 7.653, "b": 9.635, "c": 7.809, "beta": 90.44}, "sites": [["Ba", "2m", 0.2717, 0, 0.6936], ["Ba", "2n", 0.2861, 0.5, 0.6771], ["Ba", "4o", 0.2142, 0.2335, 0.1802], ["Ni", "1a", 0, 0, 0], ["Ag", "1b", 0, 0.5, 0], ["Au", "2l", 0.5, 0.245, 0.5]], "relaxed_in": "r²SCAN", "starting_structure": "a calculated one from the Alexandria database"}, "ground_state": {"method": "r²SCAN", "program": "dft", "energy_above_hull_meV_per_atom": 42, "magnetic_order": "none"}, "notes_on_the_results": {"notes": ["The plasma frequency is 2.20 eV at 19° from a, 2.09 at 19° from the normal to the ab plane and 1.80 along b, with a root mean square of 2.04. On their own k-mesh, these sums have 0.81 states per eV and atom at the Fermi level.", "The resistivity times λ is 33.6 × 10⁻¹⁶ Ω m² at 14° from a, 37.7 at 14° from the normal to the ab plane and 52.8 along b, with a harmonic mean of 39.9."]}, "run_times": {"this_property": ["r²SCAN single point with band energies, 7 runs (12 atoms, 90 k-points): from 20 s (bands at 48 k-points) to 73 s (bands at 792 k-points) on 16 vCPUs (AMD EPYC), summing to 4.8 min.", "BoltzTraP2, band interpolation and Boltzmann transport, 4 runs (12 atoms): from 2 s (7 bands, 48 irreducible k-points) to 5 s (9 bands, 792 irreducible k-points) on 4 vCPUs (AMD EPYC), summing to 12 s.", "Together these used 77 vCPU-minutes."]}}